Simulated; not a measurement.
{"formula": "Ta2N3", "space_group": "Pnma", "property": "orbital make-up of the electronic states", "method": {"name": "r²SCAN, with Löwdin's projections of the states", "program": "our DFT code", "known_error": "In our tests on 61 crystals, our DFT code and VASP agreed within 0.05 eV on a centre and 1 point on a share nine times in ten, but another choice of orbitals often changes a share by 10 to 60% of itself, and typically moves a centre by 0.1 eV, or by 0.3 for an early metal's d and 0.7 for a metal's p."}, "notes": ["Our DFT code projects the states on free atoms' orbitals, made orthogonal by Löwdin's method, and our own script averages over energy, so counts and shares are approximate.", "A shell's centre is the mean energy of the middle 80% of its filled states, over all its element's atoms, and its marks are the means around their 10% and 90% points. Its count includes its share of the bonds, so a formally empty shell has one too.", "What a shell has below the lowest energy that is counted, as in the 2s bands of N, O and F, is left out, so its count can be short.", "Energies are from the Fermi level, and states are counted down to −12 eV. A shell may have gaps between its marks, so its centre is a mean and needn't be a level. Weight in a distant band can pull a mark far out, and the centre too.", "Densities of states are of both spins, and are converged to about 5%, except beside narrow peaks and in dips. Those at the Fermi level are averaged over about 0.1 eV, so beside a steep edge they take in its tail.", "The rest of the states lies in shells that aren't named, such as most elements' outer s, or in no orbital, as between the atoms. Most metals' empty p shells aren't projected on, so their neighbours' counts and shares take in part of that weight.", "These states are calculated without spin–orbit coupling, which would split Ta 5d."], "structure": {"cell": {"a": 8.19, "b": 2.981, "c": 8.148}, "sites": [["Ta", "4c", 0.021, 0.25, 0.1869], ["Ta", "4c", 0.1939, 0.25, 0.5051], ["N", "4c", 0.121, 0.25, 0.9515], ["N", "4c", 0.2803, 0.25, 0.1998], ["N", "4c", 0.4535, 0.25, 0.8747]], "relaxed_in": "r²SCAN", "starting_structure": "a calculated one from the Materials Cloud three-dimensional crystals database, as copied in the data set Massive Atomic Diversity"}, "values": {"filled_shells": {"Ta 5d": {"electrons_per_atom": 2.8, "centre_eV": -5.03, "lower_mark_eV": -7.7, "upper_mark_eV": -1.5}, "N 2p": {"electrons_per_atom": 4.1, "centre_eV": -4.8, "lower_mark_eV": -7.6, "upper_mark_eV": -2.3}}, "states_at_the_fermi_level_per_eV_per_atom": 0.26, "mean_states_per_eV_per_atom_in_ranges_from_the_fermi_level": {"−1.5 to 0 eV": 0.13, "−0.3 to 0 eV": 0.23, "0 to 0.3 eV": 0.35, "0 to 1.5 eV": 0.18}, "shares_at_the_fermi_level_percent": {"Ta 5d": 66, "N 2p": 29, "the rest": 6}, "states_at_the_fermi_level_per_eV_per_atom_of_its_element": {"Ta 5d": 0.42, "N 2p": 0.12}}, "ground_state": {"method": "r²SCAN", "program": "our DFT code", "energy_above_hull_meV_per_atom": 55, "magnetic_order": "none"}, "notes_on_the_results": {"notes": ["Within 1.5 eV of the Fermi level the density of states, per eV and atom and averaged over about 0.1 eV, is highest (0.41) at +0.25 eV. It stays above half of that from −0.28 to +0.58 eV. Within 1.5 eV of the Fermi level it is lowest (0.009) at +0.80 eV."]}, "run_times": {"this_property": ["Our DFT code, r²SCAN single point with density of states (20 atoms, 300 k-points, 1,408-point k-mesh for the density of states): 68 s on 16 vCPUs (AMD EPYC)."]}}